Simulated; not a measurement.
{"formula": "TiTa3V8", "space_group": "P3m1", "property": "orbital make-up of the electronic states", "method": {"name": "r²SCAN, with Löwdin's projections of the states", "program": "our DFT code", "known_error": "In our tests on 61 crystals, our DFT code and VASP agreed within 0.05 eV on a centre and 1 point on a share nine times in ten, but another choice of orbitals often changes a share by 10 to 60% of itself, and typically moves a centre by 0.1 eV, or by 0.3 for an early metal's d and 0.7 for a metal's p."}, "notes": ["Our DFT code projects the states on free atoms' orbitals, made orthogonal by Löwdin's method, and our own script averages over energy, so counts and shares are approximate.", "A shell's centre is the mean energy of the middle 80% of its filled states, over all its element's atoms, and its marks are the means around their 10% and 90% points. Its count includes its share of the bonds, so a formally empty shell has one too.", "Energies are from the Fermi level, and states are counted down to −17 eV. A shell may have gaps between its marks, so its centre is a mean and needn't be a level. Weight in a distant band can pull a mark far out, and the centre too.", "Densities of states are of both spins, and are converged to about 5%, except beside narrow peaks and in dips. Those at the Fermi level are averaged over about 0.1 eV, so beside a steep edge they take in its tail.", "The rest of the states lies in shells that aren't named, such as most elements' outer s, or in no orbital, as between the atoms. Most metals' empty p shells aren't projected on, so their neighbours' counts and shares take in part of that weight.", "These states are calculated without spin–orbit coupling, which would split Ta 5d."], "structure": {"cell": {"a": 5.053, "c": 8.052}, "sites": [["Ti", "1a", 0, 0, 0], ["Ta", "1a", 0, 0, 0.3751], ["Ta", "1b", "1/3", "2/3", 0.4999], ["Ta", "1b", "1/3", "2/3", 0.8751], ["V", "1c", "2/3", "1/3", 0.4372], ["V", "1c", "2/3", "1/3", 0.938], ["V", "3d", 0.4962, 0.5038, 0.187], ["V", "3d", 0.837, 0.163, 0.6878]], "relaxed_in": "r²SCAN", "starting_structure": "a calculated one from the Alexandria database"}, "values": {"filled_shells": {"Ti 3d": {"electrons_per_atom": 2.8, "centre_eV": -0.91, "lower_mark_eV": -2.8, "upper_mark_eV": -0.1}, "Ta 5d": {"electrons_per_atom": 4.1, "centre_eV": -1.46, "lower_mark_eV": -3.2, "upper_mark_eV": -0.4}, "V 3d": {"electrons_per_atom": 4.0, "centre_eV": -1.22, "lower_mark_eV": -3.0, "upper_mark_eV": -0.3}}, "states_at_the_fermi_level_per_eV_per_atom": 1.21, "mean_states_per_eV_per_atom_in_ranges_from_the_fermi_level": {"−1.5 to 0 eV": 1.89, "−0.3 to 0 eV": 1.64, "0 to 0.3 eV": 0.72, "0 to 1.5 eV": 0.71}, "shares_at_the_fermi_level_percent": {"V 3d": 58, "Ta 5d": 14, "Ti 3d": 10, "the rest": 18}, "states_at_the_fermi_level_per_eV_per_atom_of_its_element": {"Ti 3d": 1.5, "Ta 5d": 0.69, "V 3d": 1.05}}, "ground_state": {"method": "r²SCAN", "program": "our DFT code", "energy_above_hull_meV_per_atom": 29, "magnetic_order": "none"}, "notes_on_the_results": {"notes": ["Within 1.5 eV of the Fermi level the density of states, per eV and atom and averaged over about 0.1 eV, is highest (2.58) at −0.55 eV. It stays above half of that from −1.58 to −0.03 eV, which reaches beyond those 1.5 eV. Within 1.5 eV of the Fermi level it is lowest (0.44) at +0.55 eV."]}, "run_times": {"this_property": ["Our DFT code, r²SCAN single point with density of states (12 atoms, 320 k-points, 1,800-point k-mesh for the density of states): 44 s on 16 vCPUs (AMD EPYC)."]}}